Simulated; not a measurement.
{"formula": "K3CrPu2Te6", "space_group": "C2/m", "property": "magnetic ground state among collinear orders", "method": {"name": "r²SCAN+rVV10", "program": "dft", "known_error": "On compounds of Ce, Yb and the actinides in our tests, it told rightly whether a magnet has a net moment or is an antiferromagnet in 29 of 41, and gave moments to 30 of 43 that have no magnetic order."}, "notes": ["The moments are spins alone, and a site's is that within a sphere whose radius is about 0.4 of its atom's shortest bond.", "A label such as Te1 counts that element's sites, in the structure's order.", "The values with spin–orbit coupling rest on a further run, with no atom moved and the spins started along c. All the others leave it out. A small change in an actinide's spin doesn't show that the coupling matters little.", "A partly filled 5f shell has several states in r²SCAN, and a calculation can end in one that is up to 0.1 eV per atom above the lowest, with another gap and another ranking of the magnetic orders.", "The moments on plutonium are the spins alone, without the orbital moment, which opposes the spin and is usually as large or larger. The real moments on plutonium, and their order, may be quite different, or they may vanish. With five 5f electrons plutonium's real moment is about 1 μB at most, and with six it is zero, so a larger spin here doesn't mean a larger real moment."], "caution": "Some of these results are doubtful; see the notes after them.", "values": {"magnetic_order": "ferromagnetic", "kind_of_order_is_decided_in_this_method": false, "net_moment_μB_per_formula_unit": 13.0, "magnetisation_T": 0.37, "site_moments_μB": {"Cr": 3.34, "Pu": 4.96, "Te1": -0.11, "Te2": -0.11}, "with_spin_orbit": {"sizes_of_spin_moments_μB": {"Cr": 3.37, "Pu": 4.77}, "net_spin_moment_μB_per_formula_unit": 12.74}, "without_it_on_the_same_k_points": {"sizes_of_spin_moments_μB": {"Cr": 3.34, "Pu": 4.96}, "net_spin_moment_μB_per_formula_unit": 13.0}, "list_of_orders": [{"order": "spins opposed in none of the Cr–Pu pairs at 4.41 Å, all of the Pu–Pu pairs at 4.45 Å, all of the Cr–Pu pairs at 4.51 Å and all at 8.39 Å", "energy_meV_per_magnetic_atom": -57}, {"order": "spins opposed in half of the Cr–Pu pairs at 4.41 Å, half of the Pu–Pu pairs at 4.45 Å, none of the Cr–Pu pairs at 4.51 Å and half at 8.39 Å", "energy_meV_per_magnetic_atom": -53}, {"order": "spins opposed in half of the Cr–Pu pairs at 4.41 Å, half of the Pu–Pu pairs at 4.45 Å, all of the Cr–Pu pairs at 4.51 Å and half at 8.39 Å", "energy_meV_per_magnetic_atom": -49}, {"order": "parallel spins", "energy_meV_per_magnetic_atom": 0}, {"order": "spins opposed in all of the Cr–Pu pairs at 4.41 Å, all of the Pu–Pu pairs at 4.45 Å, none of the Cr–Pu pairs at 4.51 Å and none at 8.39 Å", "energy_meV_per_magnetic_atom": 30}, {"order": "Cr opposed to Pu (spins opposed in all of the Cr–Pu pairs at 4.41 Å, none of the Pu–Pu pairs at 4.45 Å, all of the Cr–Pu pairs at 4.51 Å and all at 8.39 Å)", "energy_meV_per_magnetic_atom": 31}]}, "structure": {"cell": {"a": 7.636, "b": 13.443, "c": 8.425, "beta": 108.11}, "sites": [["K", "2a", 0, 0, 0], ["K", "4g", 0, 0.3241, 0], ["Cr", "2d", 0, 0.5, 0.5], ["Pu", "4h", 0, 0.1647, 0.5], ["Te", "4i", 0.2638, 0, 0.7072], ["Te", "8j", 0.2192, 0.3472, 0.7013]], "relaxed_in": "r²SCAN+rVV10", "starting_structure": "a calculated one from the Alexandria database"}, "ground_state": {"method": "r²SCAN+rVV10", "program": "dft", "energy_above_hull_meV_per_atom": 41}, "notes_on_the_results": {"notes": ["By their coarse meshes of k-points, the list's energies can be several meV off.", "The magnetic order is undecided, since the states that were compared may fill their orbitals differently. The values are for the one that ends lowest.", "This is the lowest state found from 11 collinear starts. The list's distances and energies, per Cr or Pu atom, are from rougher runs with fewer k-points, on the structure relaxed from parallel spins. With the two compared states relaxed and with the full k-points, the best other state lies 11.3 meV per Cr or Pu atom higher. The gap depends on the magnetic order: on the k-points of the final runs in r²SCAN+rVV10, an order with opposed spins at +11.3 meV per Cr or Pu atom has a gap about 0.3 eV wider than the given order's. The list leaves out further states, from −0.2 up.", "The rougher runs and the final ones disagree by far more than their k-points explain, so they probably reached different fillings of the orbitals. So the differences from parallel spins in the list aren't couplings of the spins, and the order is in doubt.", "Calculated moments can open a gap as narrow as this crystal's in one that is really a metal, as r²SCAN's do in TaSe₂, though a real gap may also be wider."]}}